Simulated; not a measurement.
{"formula": "Cs2RbScF6", "space_group": "Fm-3m", "property": "band gap", "method": {"name": "HSE06, without phonons or spin–orbit coupling, but for the values that name the coupling", "program": "dft"}, "structure": {"cell": {"a": 9.372}, "sites": [["Cs", "8c", 0.25, 0.25, 0.25], ["Rb", "4a", 0, 0, 0], ["Sc", "4b", 0.5, 0.5, 0.5], ["F", "24e", 0.2847, 0, 0]], "relaxed_in": "r²SCAN", "starting_structure": "a calculated one from the Materials Project"}, "values": {"band_gap_eV": 8.82, "gap_type": "direct", "valence_top_at": "Γ", "conduction_bottom_at": "Γ", "least_direct_gap_eV": 8.82, "band_gap_with_spin_orbit_eV": 8.81}, "ground_state": {"method": "r²SCAN", "program": "dft", "energy_above_hull_meV_per_atom": 0, "band_gap_eV": 7.61, "magnetic_order": "none"}, "notes_on_the_results": {"notes": ["The gap with spin–orbit coupling is HSE06's, less the 0.01 eV that the coupling takes from the gap in r²SCAN on this structure."], "on_the_method": {"known_error": "In our tests on 19 halides to which it gave over 6 eV, HSE06 was 2 eV narrower than the measured gap on average."}}, "run_times": {"this_property": ["HSE06 single point with band energies (10 atoms, 3×3×3 k-mesh, bands at 3 k-points): 6 s on 16 vCPUs (Intel Xeon).", "r²SCAN+SOC single point with band energies (10 atoms, 4×4×4 k-mesh, with a search for the band edges over many further k-points): 6 s on 16 vCPUs (AMD EPYC).", "Together these used 3.2 vCPU-minutes.", "Of these, the runs added for a study of the band edges with spin–orbit coupling (methods run: r²SCAN+SOC) used 96 vCPU-seconds.", "A calculation may also rest on runs that weren't added for it."]}}